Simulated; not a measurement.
{"step": "SiH3Cl* → SiH3* + Cl*", "covered_by": "Co*, 6 in the cell, or 5.4 a nm²", "face": "CoSi₂(111)", "about": "Part of a network of reactions for the thermal atomic layer deposition of CoSi2 on itself. The slab was cut from the crystal at rev-vdW-DF2's lattice (a = 5.349 Å), and is 10.7 Å thick, with its lowest 50% of atoms held and Si outermost. In rev-vdW-DF2 it had the lowest surface energy of 18 endings of 9 low-index faces that aren't polar, each in its smallest cell, at chemical potentials midway between those of the film's equilibria with its two neighbouring solids. In rev-vdW-DF2's tests of this slab with Cl, CO and an adatom, a finer k-mesh than the energies' moved an energy of adsorption by up to 0.02 eV (1.6%), a wider cell (where the site was the same) by 0.01 eV (1.2%), and more held layers by 0.09 eV (7.5%), where the percentages are of those energies' mean size.", "method": "Plane-wave PAW DFT in our DFT code. rev-vdW-DF2 made the structures and vibrations, from starts that learned potentials proposed, and r²SCAN+rVV10, optB88-vdW and RPBE are single points on those structures. optB88-vdW is close kin to rev-vdW-DF2, so their agreement shows little. RPBE has no dispersion, so it binds large fragments too weakly, to the slab and to each other. A star marks what is adsorbed. Energies are electronic, with no zero-point energy unless they say so. PET-MAD ran with D3 dispersion. The slab is Co36Si72, with its lowest 54 atoms held, in a cell of 1.12 nm² by 27.5 Å, with a dipole correction. Its k-mesh is 2×2 shifted for structures and 3×3 shifted for energies, which are extrapolated from a Gaussian smearing of 0.2 eV. Each energy had a search for lower electronic states. rev-vdW-DF2's also tested for a magnet, and the other methods have spin only where it found one. But r²SCAN+rVV10, which favours magnets, was tried with spin on this layer in any case. In a bond or a structure the slab's atoms are marked (s) and the layer's (l), and z is from the slab's highest atom under the layer alone. Atoms count as bonded within 1.22 times the sum of their covalent radii plus 0.1 Å, and hollows of different stacking aren't told apart. Wavenumbers are with the slab held still, so by the reduced mass the stretch of a bond to one of its atoms is too low, by up to about half where that atom is much the lighter. The layer is held still too, so the stretch of a heavy atom's bond to one of its light atoms can be several times too low. The layer serves as the surface. Its atoms stay near their places in the lowest arrangement found in which all touch the slab, and none of the slab's moves by over about 1.8 Å. Each energy is taken against that layer alone. Whatever the equation names is added to the whole layer. Whether such a layer would form, or last at a process's temperature, isn't tested here. Each reactant and product is at its lowest found, in a cell of its own with the whole layer.", "the_layer_alone_in_rev-vdW-DF2": {"copies_by_their_bonds": {"Co to 3 Co and 4 Si": 6}}, "search": "The learned potential PET-MAD began 18 scans and 40 guesses with the bonds half made, and refined the lowest. DFT tried 2 of its lowest paths, and a lower one may exist. Moves between sites are taken to be faster than the step.", "known_errors": ["Against 15 barriers of small molecules on Ru, Rh, Ir and NiAl, derived from measurements (three are those of functionals that match molecular beams, one of them RPBE), the mean absolute error was 0.41 eV (46% of the mean size) in rev-vdW-DF2, 0.50 (55%) in r²SCAN+rVV10, 0.35 (39%) in optB88-vdW and 0.16 (18%) in RPBE. On average rev-vdW-DF2 put the 7 from the gas 0.56 eV (77%) too low, the 5 splittings on the surface 0.29 eV (31%) too low and the 3 recombinations 0.28 eV (22%) too high. In rev-vdW-DF2, 29 differences between them of over 0.2 eV (0.87 on average) were 58% off, and 86% had the right sign. So rev-vdW-DF2 missed our pass mark (0.2 eV and 25%, with differences under 50% off and 85% right in sign). RPBE met it. Trends between faces are barely tested. No measured case had a halogen, a precursor or a large ligand, or was on Mo or a silicide.", "That check is of clean faces. Among spectators only two values were checked, water's binding among O on Ru and CO's barrier to burning among O on Rh (with 0.44 of a layer, against the measured 0.5), and the mean absolute error was 0.18 eV (20% of the mean size) in rev-vdW-DF2, 0.33 (37%) in r²SCAN+rVV10, 0.18 (21%) in optB88-vdW and 0.27 (30%) in RPBE. These are too few for a pass.", "A lower arrangement may exist. A fragment that is no step's reactant has seldom had such a start.", "Of 161 random states and tops on covered faces, a search twice as long from another seed found one lower by over 0.1 eV for 29 (18%), by 1.12 eV at most, and only a higher one for 25. It found one for 1 of the 2 that had none.", "In 14 random cases with no spin in the narrower cells, VASP's r²SCAN+rVV10 gave the saddles' heights over their two ends within 0.008 eV of this program's on average (1.0% of their mean size), and 0.04 eV at worst."], "outcome": "The top is a saddle that was converged on DFT's forces, with a negative curvature along its mode. DFT relaxations from its two sides gave the structures before and after it. Those could stop at 0.05 eV/Å, so either may be a shelf and no true minimum.", "top_above_the_reactants_eV": {"covered": {"rev-vdW-DF2": 0.57, "r²SCAN+rVV10": 0.43, "optB88-vdW": 0.55, "RPBE": 0.53, "range": "0.14 eV, 27% of their mean size (0.14 eV without RPBE)"}, "clean": {"rev-vdW-DF2": 0.76, "r²SCAN+rVV10": 0.8, "optB88-vdW": 0.83, "RPBE": 1.0}}, "top_above_the_free_molecule_eV": {"covered": {"rev-vdW-DF2": -1.77, "r²SCAN+rVV10": -1.98, "optB88-vdW": -1.65, "RPBE": -0.9, "range": "1.08 eV, 69% of their mean size (0.33 eV without RPBE)", "signs": "agree"}, "clean": {"rev-vdW-DF2": 0.46, "r²SCAN+rVV10": 0.5, "optB88-vdW": 0.47, "RPBE": 1.14}}, "top_above_the_products_eV": {"covered": {"rev-vdW-DF2": 1.04, "r²SCAN+rVV10": 1.05, "optB88-vdW": 0.91, "RPBE": 0.96, "range": "0.14 eV, 14% of their mean size (0.14 eV without RPBE)"}, "clean": {"rev-vdW-DF2": 1.53, "r²SCAN+rVV10": 1.83, "optB88-vdW": 1.45, "RPBE": 1.46}}, "reaction_energy_eV": {"covered": {"rev-vdW-DF2": -0.47, "r²SCAN+rVV10": -0.62, "optB88-vdW": -0.36, "RPBE": -0.44, "range": "0.26 eV, 55% of their mean size (0.26 eV without RPBE)", "signs": "agree"}, "clean": {"rev-vdW-DF2": -0.78, "r²SCAN+rVV10": -1.03, "optB88-vdW": -0.62, "RPBE": -0.46}}, "rise_of_the_top_from_the_clean_face_eV": {"rev-vdW-DF2": -2.23, "r²SCAN+rVV10": -2.49, "optB88-vdW": -2.12, "RPBE": -2.03, "range": "0.46 eV, 21% of their mean size (0.37 eV without RPBE)", "signs": "agree"}, "rates": {"about": "By transition-state theory, at kT/h over the highest in free energy of the top and the two sides, with no tunnelling, diffusion or count of equivalent paths. Where two fragments meet, a constant is per site, and is to be multiplied by both coverages. The adsorbate's atoms vibrate harmonically on a rigid slab, with imaginary modes and those under 50 cm⁻¹ raised to that, which understates the entropy of what is loosely bound. They leave out the layer's own vibrations and the entropy of its arrangements.", "°C": [200, 300, 400], "forward": {"rev-vdW-DF2_zero_point_change_to_the_top_eV": 0.02, "rev-vdW-DF2_prefactor_over_the_top_at_300_°C_per_s": "3.1e+12", "log10_rate_constant_per_s": {"rev-vdW-DF2": [6.2, 7.3, 8.1], "r²SCAN+rVV10": [7.8, 8.6, 9.1], "optB88-vdW": [6.5, 7.5, 8.2], "RPBE": [6.8, 7.7, 8.4], "range": [1.6, 1.3, 1.0], "range_without_RPBE": [1.6, 1.3, 1.0]}}, "backward": {"rev-vdW-DF2_zero_point_change_to_the_top_eV": 0.0, "rev-vdW-DF2_prefactor_over_the_top_at_300_°C_per_s": "6.8e+12", "log10_rate_constant_per_s": {"rev-vdW-DF2": [1.6, 3.6, 5.0], "r²SCAN+rVV10": [1.5, 3.6, 5.0], "optB88-vdW": [3.0, 4.8, 6.0], "RPBE": [2.5, 4.3, 5.6], "range": [1.5, 1.2, 1.0], "range_without_RPBE": [1.5, 1.2, 1.0]}}, "from_the_gas": {"about": "Of an ideal gas that is trapped at every collision, and then either leaves or takes this step, on 15 sites a nm².", "collisions_per_site_and_s_at_10_Pa": [9900.0, 9000.0, 8300.0], "log10_chance_per_collision": {"rev-vdW-DF2": [0.0, 0.0, 0.0], "r²SCAN+rVV10": [0.0, 0.0, 0.0], "optB88-vdW": [0.0, 0.0, 0.0], "RPBE": [0.0, 0.0, 0.0], "range": [0.0, 0.0, 0.0], "range_without_RPBE": [0.0, 0.0, 0.0]}}}, "in_rev-vdW-DF2": {"apart": {"SiH3Cl*": "Si to 2 Co and 1 Si; H to 1 Co (×2); Cl to 1 Co", "Cl*": "Cl to 2 Co", "SiH3*": "Si to 4 Co and 3 Si; H to 1 Co (×3)"}, "along_the_path": {"before": {"eV_against_the_top_on_the_structures_mesh": -0.56, "parting_Si1–Cl5_Å": 2.22, "bonded": "Si to 2 Co and 1 Si; H to 1 Co (×2); Cl to 1 Co"}, "top": {"eV_against_the_top_on_the_structures_mesh": 0.0, "parting_Si1–Cl5_Å": 3.26, "bonded": "Si to 2 Co and 1 Si; H to 1 Co (×2); Cl to 1 Co"}, "after": {"eV_against_the_top_on_the_structures_mesh": 0.0, "parting_Si1–Cl5_Å": 3.55, "bonded": "Si to 2 Co and 1 Si; H to 1 Co (×2); Cl to 1 Co"}}, "at_the_top": {"bonds_to_the_slab_Å": {"Si1–Co(l)": [2.27, 2.28], "Si1–Si(s)": [2.41], "H2–Co(l)": [1.62], "H4–Co(l)": [1.62], "Cl5–Co(l)": [2.16]}, "own_bonds_Å": {"Si1–H2": 1.66, "Si1–H3": 1.49, "Si1–H4": 1.66}, "bader_charge_e": -0.35, "bader_charges_e": {"Si1": 1.76, "H2": -0.48, "H3": -0.62, "H4": -0.48, "Cl5": -0.53}, "work_function_eV": {"the_layer_alone": 4.79, "with_it": 5.17}, "moment_of_the_cell_μB": 0.62, "wavenumbers_cm-1": "64i 68 124 223 271 310 419 440 516 708 1102 1121 1528 1532 2147", "structure_Å": "Si1 0.00 0.00 1.78; H2 1.41 -0.88 1.86; H3 0.01 0.83 3.02; H4 -1.41 -0.87 1.86; Cl5 0.01 -3.17 2.54; Si(s) 0.00 0.87 -0.47; Co(l) -1.78 -0.28 0.40; Co(l) 1.79 -0.28 0.40; Co(l) 0.00 -3.56 0.41"}}, "notes": ["SiH3Cl* is bound differently on the clean face (no bond to the slab), so the two faces' values are of unlike states.", "The two faces' tops are bound in unlike ways, so their difference includes a change of path."], "doubts": ["Some of these results are doubtful; see the notes after them."], "notes_on_the_results": {"doubts": ["SiH3Cl* has a moment in r²SCAN+rVV10 that differs from rev-vdW-DF2's by over 2 μB, so that energy may include the slab's own magnetism.", "In rev-vdW-DF2 1 of 2 starts of SiH3Cl* didn't stay as they were. The lowest of those became SiH2Cl* + H*, 0.03 eV below the given state, which may be short-lived.", "On PET-MAD 31 of 40 starts of SiH3Cl* broke up, so it may split as it lands. Its state is only the lowest that stayed whole.", "Cl* has a moment in r²SCAN+rVV10 that differs from rev-vdW-DF2's by over 2 μB, so that energy may include the slab's own magnetism.", "SiH3* has a moment in r²SCAN+rVV10 that differs from rev-vdW-DF2's by over 2 μB, so that energy may include the slab's own magnetism.", "The layer alone has a moment in r²SCAN+rVV10 that differs from rev-vdW-DF2's by over 2 μB, so that energy may include the slab's own magnetism.", "In rev-vdW-DF2 the minimum just after the top is shallow, and lies about 1.04 eV above the products' own states. The way on from there wasn't followed, so the barrier may be too low."]}, "run_times": ["a search for a fragment's layers with the learned potential PET-MAD (134 atoms): 1,951 s on 16 vCPUs (AMD EPYC).", "anneals by molecular dynamics, and relaxations with a learned potential, and not DFT (114 atoms): 98 s on one shared H100.", "relaxations with a learned potential, and not DFT (114 atoms): 1 s on one shared H100.", "rev-vdW-DF2 relaxation of a slab in our DFT code, 5 runs (114 atoms): 68 to 277 s each on 16 vCPUs (AMD EPYC).", "rev-vdW-DF2 single point on a slab in our DFT code, with a search for lower electronic states, 2 runs (114 atoms): 68 to 420 s each on 16 vCPUs (AMD EPYC, Intel Xeon).", "a search for a fragment's poses with the learned potential PET-MAD (119 atoms): 589 s on 16 vCPUs (AMD EPYC).", "a search for a step's saddles with the learned potential PET-MAD (119 atoms): 1,682 s on 16 vCPUs (AMD EPYC).", "rev-vdW-DF2 search for a saddle and its ends in our DFT code, with the learned potential PET-MAD choosing the steps (119 atoms): 903 s on 16 vCPUs (AMD EPYC).", "r²SCAN+rVV10 single point on a slab in our DFT code, with a search for lower electronic states (114 atoms): 173 s on 16 vCPUs (AMD EPYC).", "optB88-vdW single point on a slab in our DFT code, with a search for lower electronic states (114 atoms): 67 s on 16 vCPUs (AMD EPYC).", "RPBE single point on a slab in our DFT code, with a search for lower electronic states (114 atoms): 55 s on 16 vCPUs (AMD EPYC).", "r²SCAN+rVV10 single point on a slab in our DFT code, with a search for lower electronic states, 2 runs (114 to 119 atoms): 503 to 1,227 s each on 32 vCPUs (AMD EPYC, Intel Xeon).", "rev-vdW-DF2 single point on a slab in our DFT code, with a search for lower electronic states (119 atoms): 446 s on 32 vCPUs (Intel Xeon).", "optB88-vdW single point on a slab in our DFT code, with a search for lower electronic states (119 atoms): 289 s on 32 vCPUs (AMD EPYC).", "RPBE single point on a slab in our DFT code, with a search for lower electronic states (119 atoms): 955 s on 32 vCPUs (Intel Xeon).", "rev-vdW-DF2 force constants of an adsorbate by finite differences in our DFT code (119 atoms): 697 s on 16 vCPUs (AMD EPYC)."]}